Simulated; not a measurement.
{"formula": "Ni4Cu", "space_group": "Immm", "property": "Bader charges", "method": {"name": "r²SCAN, with Bader's analysis of the density", "program": "our DFT code", "known_error": "In our tests on over 100 crystals, our DFT code's and VASP's mean charges of an element differed by 0.01 e in the median, and by about 0.3 e at most, in perchlorates, where our DFT code's match a calculation with all the electrons."}, "notes": ["A Bader charge is not an oxidation state: in a salt it's usually smaller, and in an alloy it also counts how the atoms share the space.", "Our own script averages the atoms' charges, and gives any maximum of the density on a bond between two like atoms of a non-metal or metalloid to those atoms.", "Electrons between the atoms, as in an electride, count as an atom's unless the density has a maximum there.", "The remaining notes are on the crystal's structure and ground state.", "r²SCAN can give a metal moments that are too large, or that the real one lacks, and can choose the wrong order."], "structure": {"cell": {"a": 2.469, "b": 3.49, "c": 12.376}, "sites": [["Ni", "4i", 0, 0, 0.2009], ["Ni", "4i", 0, 0, 0.3979], ["Cu", "2a", 0, 0, 0]], "relaxed_in": "r²SCAN", "starting_structure": "a calculated one from the Alexandria database"}, "values": {"mean_charges_e": {"Ni": -0.01, "Cu": 0.02}, "mean_basin_volumes_Å3": {"Ni": 10.7, "Cu": 10.6}}, "ground_state": {"method": "r²SCAN", "program": "our DFT code", "energy_above_hull_meV_per_atom": 35, "magnetic_order": "ferromagnetic"}, "run_times": {"this_property": ["Our DFT code, r²SCAN single point with Bader charges (5 atoms, 1,620 k-points, spin-polarised): 57 s on 4 vCPUs (AMD EPYC)."]}}